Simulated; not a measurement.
{"formula": "K4CrS4", "space_group": "P4_2/nmc", "property": "orbital make-up of the electronic states", "method": {"name": "r²SCAN+rVV10, with Löwdin's projections of the states", "program": "our DFT code", "known_error": "In our tests on 61 crystals, our DFT code and VASP agreed within 0.05 eV on a centre and 1 point on a share nine times in ten, but another choice of orbitals often changes a share by 10 to 60% of itself, and typically moves a centre by 0.1 eV, or by 0.3 for an early metal's d and 0.7 for a metal's p."}, "notes": ["Our DFT code projects the states on free atoms' orbitals, made orthogonal by Löwdin's method, and our own script averages over energy, so counts and shares are approximate.", "A shell's centre is the mean energy of the middle 80% of its filled states, over all its element's atoms, and its marks are the means around their 10% and 90% points. Its count includes its share of the bonds, so a formally empty shell has one too.", "Energies are from the valence-band top, and states are counted down to −17 eV. A shell may have gaps between its marks, so its centre is a mean and needn't be a level. Weight in a distant band can pull a mark far out, and the centre too.", "The shares of the highest filled and the lowest empty state are means over any states that are degenerate with them. Those within 0.3 eV can differ, since a flatter band nearby can outweigh that state.", "The rest of the states lies in shells that aren't named, such as most elements' outer s, or in no orbital, as between the atoms. Most metals' empty p shells aren't projected on, so their neighbours' counts and shares take in part of that weight.", "The remaining notes are on the crystal's structure and ground state.", "Without a U, the gap in r²SCAN+rVV10 of a compound with moments on an open d shell can be several times too narrow.", "r²SCAN+rVV10 can choose the wrong magnetic order, or give one to a crystal that really has none."], "values": {"filled_shells": {"K 3p": {"electrons_per_atom": 6.0, "centre_eV": -13.8, "lower_mark_eV": -14.0, "upper_mark_eV": -13.6}, "Cr 3d": {"electrons_per_atom": 4.8, "centre_eV": -2.67, "lower_mark_eV": null, "upper_mark_eV": -0.3}, "S 3p": {"electrons_per_atom": 5.0, "centre_eV": -2.18, "lower_mark_eV": -3.4, "upper_mark_eV": -0.9}}, "shares_within_0.3_eV_of_the_valence_band_top_percent": {"S 3p": 54, "Cr 3d": 41, "the rest": 6}, "shares_within_0.3_eV_of_the_conduction_band_bottom_percent": {"Cr 3d": 49, "S 3p": 36, "the rest": 14}, "shares_of_the_highest_filled_state_percent": {"S 3p": 59, "Cr 3d": 39, "the rest": 3}, "shares_of_the_lowest_empty_state_percent": {"Cr 3d": 50, "S 3p": 31, "the rest": 19}, "other_spins_edge_below_the_valence_band_top_eV": 0.88, "other_spins_edge_above_the_conduction_band_bottom_eV": 0.84, "top_and_bottom_have_opposite_spins": false}, "structure": {"origin_choice": 2, "cell": {"a": 8.717, "c": 6.697}, "sites": [["K", "8g", 0.25, 0.0269, 0.5985], ["Cr", "2a", 0.75, 0.25, 0.75], ["S", "8g", 0.25, 0.5411, 0.0676]], "relaxed_in": "r²SCAN+rVV10", "starting_structure": "a calculated one from the Alexandria database"}, "ground_state": {"method": "r²SCAN+rVV10", "program": "our DFT code", "energy_above_hull_meV_per_atom": 0, "magnetic_order": "ferromagnetic"}, "notes_on_the_results": {"notes": ["Part of Cr 3d lies far down, among the s bands, which pull its lower mark down to −5.0 eV, so that isn't given as a value.", "The highest energy at which K 3p holds most of the states is −13.64 eV, and the next band begins 1.15 eV above that."]}, "run_times": {"this_property": ["Our DFT code, r²SCAN+rVV10 single point with density of states (18 atoms, 36 k-points, 441-point k-mesh for the density of states, spin-polarised): 31 s on 16 vCPUs (AMD EPYC)."]}}